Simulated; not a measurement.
{"formula": "SnAs4Te7", "space_group": "P-3m1", "property": "infrared spectrum", "method": {"name": "r²SCAN+rVV10, from the harmonic vibrations at Γ and the Born charges, with the response to a field in r²SCAN", "program": "dft", "known_error": "In our tests of r²SCAN on 200 measured infrared and Raman lines of 41 crystals, half of the frequencies were within 1.6% and nine in ten within 7%, soft ones worst, but no intensity was compared with a measurement."}, "notes": ["By symmetry, the optical modes are 5A1g + 5Eg, seen in Raman spectra alone; and 6A2u + 6Eu, seen in infrared spectra alone.", "Only a few kinds of bond are examined in naming a mode's motion, so it may also stretch others.", "The lines are at their harmonic, transverse frequencies, and a negative one is imaginary. Stability away from Γ wasn't calculated. Intensities are areas, averaged over directions and for a mole of the formula as it's written. A relative one has the largest as 100, and is null where symmetry forbids the line. Brackets give the direction of the field that is absorbed. Only the main shares of the kinetic energy are given.", "The remaining notes are on the crystal's structure and ground state.", "With spin–orbit coupling a gap in r²SCAN+rVV10 is usually too narrow, so it needn't be nearer the real one than the gap without."], "caution": "Some of these results are doubtful; see the notes after them.", "values": {"infrared_active_lines": 12, "strongest_line_cm-1": null}, "structure": {"cell": {"a": 4.117, "c": 23.395}, "sites": [["Sn", "1a", 0, 0, 0], ["As", "2d", "1/3", "2/3", 0.1635], ["As", "2d", "1/3", "2/3", 0.4225], ["Te", "1b", 0, 0, 0.5], ["Te", "2c", 0, 0, 0.229], ["Te", "2d", "1/3", "2/3", 0.6445], ["Te", "2d", "1/3", "2/3", 0.9154]], "relaxed_in": "r²SCAN+rVV10", "starting_structure": "a calculated one from the Open Quantum Materials Database"}, "ground_state": {"method": "r²SCAN+rVV10", "program": "dft", "energy_above_hull_meV_per_atom": 27, "magnetic_order": "none"}, "notes_on_the_results": {"notes": ["Those differ slightly, which adds to the error of any difference between the runs, and can by itself fail a check.", "In r²SCAN+rVV10 the least direct gap is only 0.30 eV, just under our limit of 0.3 eV, below which the response to a field may not be converged. So the spectrum's numbers are only as calculated, and the instability is unsure too. None but the number of lines counts as a value.", "The mode at 42i cm⁻¹ would give the strongest line if its frequency were real.", "The Born charges, as means over directions and each element's atoms, are 6.23 for Sn, 8.99 for As and −6.02 for Te. A line's dipole needn't follow from the mean Born charges, since their principal values run from 3.74 to 12.39 for As and from −8.63 to −0.75 for Te.", "An imaginary frequency means that in r²SCAN+rVV10 the crystal would distort along that vibration. Moving the atoms along the vibration at 42i cm⁻¹ would lower the space group to Cm or C2, or further, depending on how its components are combined.", "Spin–orbit coupling closes the gap in r²SCAN+rVV10, so these values, which leave it out, may be far off.", "The remaining notes are on the crystal's structure and ground state.", "In r²SCAN+rVV10, a gap as narrow as this crystal's is often half the real one, or less."]}, "run_times": {"this_property": ["r²SCAN+rVV10 finite-difference Γ-point phonons with their ground state (12 atoms, 144 k-points): 75 s on 16 vCPUs (AMD EPYC).", "r²SCAN DFPT permittivity and Born charges with their ground state (12 atoms, 144 k-points, 432-point k-mesh for the field's response in a reduced basis): 8.7 min on 16 vCPUs (AMD EPYC).", "r²SCAN DFPT permittivity and Born charges with their ground state (12 atoms, 450 k-points, 1,152-point k-mesh for the density and further k-points of its own for the field's response): 4.0 min on 16 vCPUs (AMD EPYC).", "Together these used 3.7 vCPU-hours."]}}